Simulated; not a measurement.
{"formula": "MnIn2SnO6", "space_group": "R3", "property": "surface energy and band edges", "of": {"face": "(1 1 -2 0)", "terminations": ["O, with 2 O at 0.35 Å beneath it as cut", "O, with O at 0.14 Å, O at 0.28 Å and MnIn2Sn at 1.05 Å beneath it as cut"]}, "method": {"name": "r²SCAN+U (U = 1.7 eV on Mn) on a slab, with HSE06 for the band edges that are marked so", "program": "dft", "known_error": "Magnets with a gap are untested, and on ten faces of other crystals ionisation energies were on average 0.8 eV too low in r²SCAN and 0.4 eV off in HSE06, and up to 1.7 and 1.1 too low. No slab in those tests had a U."}, "notes": ["The slab was started in the crystal's magnetic order, and no other was tried at the face.", "The band edges are the crystal's own, and leave out the face's states in the gap, which either side may hold.", "The moments are sizes, for each element's outermost atoms, however deep those lie. Each is within a sphere whose radius is about 0.4 of its atom's shortest bond, so a change in that bond at the face changes the value by that alone.", "The slab's two sides differ, so its energy and stress are their means, and any pair of numbers is in the order of the terminations.", "With a U, the d or f electrons at a face may have several states, and no other was sought.", "The slab is bare and stoichiometric. A learned potential (PET-OMat) chose its cut and starting positions, from which r²SCAN+U relaxed it, with its middle held. A reconstruction may have been missed.", "The values leave out spin–orbit coupling.", "The remaining notes are on the crystal's structure and ground state.", "In our tests on oxides of divalent Mn or Ni, the gap in r²SCAN with a U was mostly too narrow, by up to 1.8 eV.", "r²SCAN+U can choose the wrong magnetic order, or give one to a crystal that really has none."], "caution": "Some of these results are doubtful; see the notes after them.", "structure": {"cell": {"a": 5.446, "c": 14.479}, "sites": [["Mn", "3a", 0, 0, 0], ["In", "3a", 0, 0, 0.2171], ["In", "3a", 0, 0, 0.7208], ["Sn", "3a", 0, 0, 0.5107], ["O", "9b", 0.0007, 0.7104, 0.6086], ["O", "9b", 0.0175, 0.3163, 0.1126]], "relaxed_in": "r²SCAN+U (U = 1.7 eV on Mn)", "starting_structure": "a calculated one from the Alexandria database", "slab": {"atoms": 60, "thickness_A": 16.3, "surface_cell": {"a": 5.76, "b": 7.93, "gamma": 85.6}}}, "values": {"mean_surface_energy_J_per_m2": 1.43, "ionisation_energy_eV": [5.95, 6.23], "electron_affinity_eV": [5.16, 5.43], "ionisation_energy_hse06_eV": [6.55, 6.84], "electron_affinity_hse06_eV": [4.9, 5.18], "filled_surface_states_above_valence_top_eV": 0.4, "mean_tensile_surface_stress_averaged_over_directions_N_per_m": 1.8, "outer_atoms_move_out_from_slab_middle_A": [{"O": -0.28}, {"O": -0.05}], "moment_within_spheres_of_topmost_atoms_μB": [{"Mn": 4.09}, {"Mn": 4.16}], "their_moment_within_spheres_in_the_crystal_μB": [{"Mn": 4.2}, {"Mn": 4.2}]}, "ground_state": {"method": "r²SCAN+U", "program": "dft", "energy_above_hull_meV_per_atom": 17, "magnetic_order": "antiferromagnetic"}, "notes_on_the_results": {"notes": ["Relaxing forms new In–O bonds of 2.14 Å in place of severed ones.", "It moves O atoms by up to 1.0 Å, so the values are of a face that has rearranged, and may no longer end as it was cut.", "The cut breaks 8.8 In–O (2.12 to 2.27 Å), 4.4 Mn–O (2.12 to 2.34 Å) and 4.4 Sn–O (2.05 to 2.12 Å) bonds per nm², for the two new faces together."]}, "run_times": {"this_property": ["The learned potential PET-OMat, first guess at the structure, which DFT may not use (20 atoms): 6 s on 4 vCPUs (AMD EPYC).", "The learned potential PET-OMat, screening and relaxations of candidate slabs, 6 runs: from 52 s (at most 96 atoms, 1 face) to 9.5 min (at most 200 atoms, 6 faces) on 16 vCPUs, summing to 19 min.", "r²SCAN+U single point, 28 runs (spin-polarised): from 16 s (20 atoms, 126 k-points) to 21 min (100 atoms, 60 k-points, cell with vacuum) on 16 vCPUs, summing to 1.8 h.", "r²SCAN+U relaxation in a fixed cell, 5 runs (spin-polarised, cell with vacuum): from 53 s (40 atoms, 12 k-points, 5 steps) to 7.0 min (100 atoms, 28 k-points, 9 steps) on 16 vCPUs (AMD EPYC), summing to 15 min.", "HSE06 single point with band energies (20 atoms, 36 k-points, bands at 3 k-points, spin-polarised): 91 s on 16 vCPUs (AMD EPYC).", "r²SCAN+U single point with band energies, 3 runs (spin-polarised): from 9 s (20 atoms, 36 k-points, bands at 1 k-point) to 2.5 min (60 atoms, 20 k-points, bands at 29 k-points, cell with vacuum) on 16 vCPUs (AMD EPYC), summing to 3.0 min.", "HSE06 single point, 2 runs (spin-polarised, cell with vacuum): 2.5 min (40 atoms, 9 k-points) and 12 min (60 atoms, 12 k-points) on 16 vCPUs (AMD EPYC).", "Together these used 43 vCPU-hours.", "These runs were for 6 cuts of its faces together."]}}